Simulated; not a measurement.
{"formula": "Rh6Ga5", "space_group": "Immm", "property": "electric field gradients and quadrupole couplings", "method": {"name": "r²SCAN", "program": "dft", "known_error": "In our tests on 74 crystals, 83 quadrupole couplings of various elements lay typically 10% from the measured ones, and within 25% four times in five, though small ones can be far off."}, "notes": ["The gradients are for atoms at rest. Vzz is the tensor's principal value of largest size. A coupling is the size of eQVzz/h, for the isotope's tabulated quadrupole moment Q (Stone, IAEA, INDC(NDS)-0833, 2021). A site's number counts its element's sites in the structure's order."], "caution": "Some of these results are doubtful; see the notes after them.", "structure": {"cell": {"a": 4.184, "b": 5.918, "c": 12.565}, "sites": [["Rh", "4g", 0, 0.2498, 0], ["Rh", "8l", 0, 0.25, 0.3325], ["Ga", "2b", 0, 0.5, 0.5], ["Ga", "4i", 0, 0, 0.1663], ["Ga", "4j", 0.5, 0, 0.339]], "relaxed_in": "r²SCAN", "starting_structure": "a calculated one from the Alexandria database"}, "values": {"sites": {"Rh1": {"Vzz_1e21_V_per_m2": 1.02, "asymmetry": 0.8}, "Rh2": {"Vzz_1e21_V_per_m2": -0.7, "asymmetry": 0.45}, "Ga1": {"Vzz_1e21_V_per_m2": -2.58, "asymmetry": 0.63, "Vzz_axis": "along b", "isotope": "69Ga", "quadrupole_coupling_size_MHz": 10.7, "highest_NQR_line_MHz": 5.67}, "Ga2": {"Vzz_1e21_V_per_m2": -0.24, "asymmetry": 0.8, "Vzz_axis": "along c", "isotope": "69Ga", "quadrupole_coupling_size_MHz": 1.01, "highest_NQR_line_MHz": 0.556}, "Ga3": {"Vzz_1e21_V_per_m2": 1.25, "asymmetry": 0.37, "Vzz_axis": "along b", "isotope": "69Ga", "quadrupole_coupling_size_MHz": 5.18, "highest_NQR_line_MHz": 2.65}}}, "ground_state": {"method": "r²SCAN", "program": "dft", "energy_above_hull_meV_per_atom": 8, "magnetic_order": "none"}, "notes_on_the_results": {"notes": ["At Ga2, a coarser mesh of k-points changes the gradient by 9%.", "By Löwdin's projections, Ga1's p orbital along the axis of Vzz holds 0.77 electrons, and the two across it 0.70 each on average; Ga2's p orbital along the axis of Vzz holds 0.73 electrons, and the two across it 0.72 each on average; Ga3's p orbital along the axis of Vzz holds 0.70 electrons, and the two across it 0.74 each on average. These counts move charge from anions to cations, so they compare only between sites with like neighbours, and to about 0.03 electron. In our tests an imbalance of under 0.2 electron followed the gradient poorly.", "At Rh1 and Rh2, a coarser mesh of k-points may change the gradient by up to a quarter, or by 0.04 × 10²¹ V/m² where it is small.", "Where the asymmetry is near 1, Vzz's sign and axis say little."]}, "run_times": {"this_property": ["r²SCAN single point with electric field gradients (11 atoms, 1,125 k-points): 13 s on 16 vCPUs (AMD EPYC).", "r²SCAN single point with electric field gradients (11 atoms, 560 k-points): 24 s on 4 vCPUs (AMD EPYC).", "r²SCAN single point (11 atoms, 560 k-points): 39 s on 4 vCPUs (AMD EPYC).", "Together these used 7.7 vCPU-minutes."]}}